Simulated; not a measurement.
{"formula": "RbGa(SeO4)2", "space_group": "C2/m", "property": "band gap", "method": {"name": "HSE06, without phonons or spin–orbit coupling, but for the values that name the coupling", "program": "dft", "known_error": "In our tests on crystals other than halides to which it gave 4 to 6 eV, HSE06 missed 14 measured band gaps by 0.4 eV on average, nearly always too narrow, and 28 edges of absorption by as much, either way."}, "notes": ["Coordinates of k are in the reciprocal axes of the conventional cell."], "structure": {"cell": {"a": 8.272, "b": 5.376, "c": 8.318, "beta": 96.36}, "sites": [["Rb", "2a", 0, 0, 0], ["Ga", "2c", 0, 0, 0.5], ["Se", "4i", 0.377, 0, 0.6885], ["O", "4i", 0.2358, 0, 0.5324], ["O", "4i", 0.3159, 0, 0.866], ["O", "8j", -0.0054, 0.252, 0.6731]], "relaxed_in": "r²SCAN", "starting_structure": "a calculated one from the Open Quantum Materials Database"}, "values": {"band_gap_eV": 5.06, "gap_type": "indirect", "valence_top_at": "zone-boundary point k = (1, 0, 0)", "conduction_bottom_at": "Γ", "least_direct_gap_eV": 5.17, "least_direct_gap_at": "Γ", "band_gap_with_spin_orbit_eV": 5.06}, "ground_state": {"method": "r²SCAN", "program": "dft", "energy_above_hull_meV_per_atom": 0, "band_gap_eV": 3.77, "magnetic_order": "none"}, "notes_on_the_results": {"notes": ["Spin–orbit coupling doesn't change the gap in r²SCAN on this structure, and so is taken not to change HSE06's."]}, "run_times": {"this_property": ["HSE06 single point with band energies (12 atoms, 30 k-points, bands at 5 k-points): 12 s on 16 vCPUs (Intel Xeon).", "r²SCAN+SOC single point with band energies (12 atoms, 50 k-points, with a search for the band edges over many further k-points): 17 s on 16 vCPUs (Intel Xeon).", "Together these used 7.7 vCPU-minutes.", "Of these, the runs added for a study of the band edges with spin–orbit coupling (methods run: r²SCAN+SOC) used 4.5 vCPU-minutes.", "A calculation may also rest on runs that weren't added for it."]}}